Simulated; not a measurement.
{"formula": "Sr3HoRhO6", "space_group": "R-3c", "property": "elastic stiffness", "method": {"name": "r²SCAN, from the stresses under strains of about 1% with the atoms relaxed, at 0 K", "program": "our DFT code", "known_error": "In our tests of r²SCAN on semiconductors and insulators without moments, the bulk modulus was typically 6% from the measured one (167 crystals), and the shear modulus 4%, mostly too high (57)."}, "notes": ["The constants are the independent ones, in Voigt's notation, with x along a and y in the plane of a and b.", "The first three moduli are a polycrystal's, as Hill's means of Reuss's and Voigt's bounds, and they give the sound speeds and the Debye temperature. The hydrostatic bulk modulus is a single crystal's, in the limit of zero pressure. The minimum conductivity is Cahill's estimate of what vibrations alone would carry in the same solid fully disordered, at high temperature, and isn't the crystal's.", "An elastically stable crystal can still have unstable vibrations.", "With 4f held in the core, any softening from those electrons' order or their response to a strain is left out. In our tests on 19 such crystals of trivalent lanthanides, eight of them elements, the bulk modulus was typically 4% from the measured one.", "The remaining notes are on the crystal's structure and ground state.", "Ho is calculated as trivalent, with its 4f electrons held in the core, so their moment and levels are left out. Its PAW file is pslibrary's, regenerated with an added f projector that was set by agreement with VASP.", "The gap in r²SCAN is usually too narrow, but the 4f levels that are left out, above all Pr's and Tb's, can really lie inside a wide gap, and make the real one narrower still."], "values": {"bulk_modulus_GPa": 119, "shear_modulus_GPa": 66.3, "young_modulus_GPa": 168, "poisson_ratio": 0.27, "elastically_stable": true, "elastic_constants_GPa": {"C11": 190, "C12": 77.0, "C13": 70.0, "C33": 272, "C44": 69.8, "C14": 10.9}, "density_g_per_cm3": 6.69, "hydrostatic_bulk_modulus_GPa": 118, "bulk_modulus_bounds_GPa": [118, 121], "shear_modulus_bounds_GPa": [64.4, 68.1], "universal_anisotropy_index": 0.31, "bulk_over_shear_modulus": 1.8, "young_moduli_along_x_y_z_GPa": [148, 148, 235], "linear_compressibilities_along_x_y_z_per_TPa": [3.22, 3.22, 2.02], "longitudinal_sound_speed_km_per_s": 5.57, "transverse_sound_speed_km_per_s": 3.15, "mean_sound_speed_km_per_s": 3.5, "debye_temperature_K": 431, "minimum_lattice_thermal_conductivity_W_per_m_K": 1.1}, "structure": {"cell": {"a": 9.77, "c": 11.289}, "sites": [["Sr", "18e", 0.3694, 0, 0.25], ["Ho", "6a", 0, 0, 0.25], ["Rh", "6b", 0, 0, 0], ["O", "36f", 0.022, 0.1782, 0.387]], "relaxed_in": "r²SCAN", "starting_structure": "a calculated one from the Materials Project"}, "ground_state": {"method": "r²SCAN", "program": "our DFT code", "energy_above_hull_meV_per_atom": 0, "magnetic_order_without_4f_moments": "none"}, "run_times": {"this_property": ["Our DFT code, r²SCAN relaxation in a fixed cell for the elastic constants, 4 runs (22 atoms, 54 k-points): from 19 s (5 steps) to 21 s (4 steps) on 16 vCPUs (AMD EPYC), summing to 79 s."]}}